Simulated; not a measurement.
{"material": "amorphous SiO₂/largely crystalline HfO₂ with an oxide layer of 75% Mg and 25% Sc", "family": "dipole layers between amorphous silica and largely crystalline hafnia", "design": {"dopant": "Mg", "codopant": "Sc", "share": 25}, "added_cations_1e14_per_cm2": {"Mg": 5.44, "Sc": 1.81}, "method": "Learned potentials made this structure. NEP89 quenched the two films, and PET-MAD relaxed them, and then, with every mass set to 25 u, melted the middle of the stack at 5000 K, held it at 3200 K for 4.5 ps, cooled it to 1400 K in 9 ps and then to 100 K, and relaxed it. r²SCAN at 500 eV (PAW, Γ point, dipole correction) then relaxed it for up to 12 steps, towards 0.12 eV/Å. Atoms tagged 0 stayed where the potentials put them, and those tagged 2 moved as one body. The undoped stacks' and crystalline oxides' values were calculated beforehand in the DFT code, with the same PAW files. A threshold shift is the vacuum step of a blank, which is the same stack with a layer of HfO₂, less this stack's.", "check_against_measurements": "This method missed its check: for six elements, differences between mean shifts were 0.32 V off, where 0.25 was allowed and predicting no change gives 0.44. That supports a large change's direction, and not its size. The other quantities are unchecked. Measured with Sc alone, in other stacks: −0.05 V for a whole film of its oxide, with fixed charge taken out (Adachi et al., ECS Transactions 11(4), 157, 2007).", "limits": "There is no silicon channel, gate metal or fixed charge, and the layer was put at the interface by hand. The potentials have no explicit long-range electrostatics. PET-MAD's energies favour large dipoles more than r²SCAN's do, so it probably exaggerates differences between layers. The slab's free faces can set its gap. The melt's height is fixed by an assumed volume for each oxide, which the added thickness mostly repeats.", "note": "This is one small glass. Its step scatters from glass to glass by 0.6 to 1.2 V, depending on the layer, so only the mean of many is a prediction. A state's shares are as the DFT code divides it among the atoms, and another division would give other shares.", "zero_of_the_shifts": "The blank only adds HfO₂ to HfO₂, which should shift nothing, yet its vacuum step lies 0.26 ± 0.05 V from that of the stack with no layer, for an unknown cause. So the zero of these shifts is unsure by about that much, and those from the blank were mostly more negative than the measured ones.", "threshold_shift_of_all_cells_V": {"mean": -0.385, "standard_error": 0.079, "cells": 128, "mean_from_the_stack_with_no_layer": -0.121}, "r2SCAN": {"vacuum_step_hafnia_less_silica_eV": -0.75, "slab_gap_eV": 4.265, "highest_filled_state_shares": {"O": 0.96, "Si": 0.0, "Hf": 0.04, "Mg": 0.0, "Sc": 0.0}, "lowest_empty_state_shares": {"O": 0.4, "Si": 0.0, "Hf": 0.56, "Mg": 0.0, "Sc": 0.04}, "threshold_shift_V": -0.877, "largest_force_left_eV_per_angstrom": 0.094, "dopants": {"Mg": {"effective_coordination_number": 4.11, "oxygen_bond_angstrom": 2.039, "share_of_its_oxygens_on_Si": 0.5, "share_of_its_oxygens_on_Hf": 0.62}, "Sc": {"effective_coordination_number": 5.24, "oxygen_bond_angstrom": 2.119, "share_of_its_oxygens_on_Si": 0.64, "share_of_its_oxygens_on_Hf": 0.45}}, "Si_O_Si_bridges": 40, "oxygens_on_one_Si": 16, "O_O_bonds": 0}, "structure_from_the_learned_potentials": {"cell_angstrom": [10.5, 10.5, 28.0], "elements": "O O O Si O Si Si Si O O O O O O Si O Si Si O O O O O O Si O Si O O Si Si Si O Si O O O Si Si O O O O O O O O Si O O O Si O Si O O O O O O Si O Si O Si O Si O Si O Si O O O O O O O Hf O O O O O O Hf Hf Hf O Hf O Hf O O Hf O O O O O O O O O O Hf O O Hf O O O O Hf O Hf Hf O O O O Hf O Hf O O Hf O O O Hf Hf O O Hf Hf Hf Hf O Hf Hf O O Hf Mg Mg Mg O Sc O Sc O O Mg O O O O Mg Mg O", "tags": "10100011111111100111100011000101010111110011101110101110000000100111000011211211212212221111122212121121122211221111222221211221111121222221222111111111111111111", "positions_angstrom": [[7.248, 5.689, 9.863], [4.009, 0.845, 5.65], [5.468, 0.994, 15.008], [4.506, 9.771, 5.765], [3.148, 3.468, 6.117], [2.521, 4.906, 6.714], [3.271, 4.974, 9.635], [9.255, 2.945, 9.138], [7.784, 5.071, 12.499], [6.543, 7.595, 11.4], [1.215, 6.516, 12.127], [3.05, 9.192, 14.498], [3.434, 7.824, 12.423], [8.072, 4.946, 15.18], [5.578, 0.104, 11.121], [4.399, 2.02, 8.01], [7.486, 9.611, 5.956], [4.213, 2.324, 9.604], [4.318, 10.2, 12.159], [1.335, 2.76, 12.206], [8.345, 3.391, 10.427], [7.993, 0.663, 5.815], [10.472, 0.589, 6.2], [8.596, 8.468, 5.542], [8.235, 4.95, 10.889], [8.35, 8.196, 9.504], [9.773, 7.464, 6.098], [3.448, 8.718, 5.054], [9.188, 4.302, 8.228], [4.133, 8.993, 13.255], [3.411, 1.947, 6.713], [1.485, 9.255, 15.034], [0.634, 7.739, 5.209], [1.487, 2.839, 10.586], [2.069, 1.305, 7.371], [2.712, 1.882, 10.112], [3.928, 0.893, 17.142], [8.61, 4.318, 13.767], [2.834, 6.506, 11.828], [9.652, 5.741, 10.885], [2.666, 6.396, 6.006], [0.243, 10.16, 8.595], [0.242, 8.134, 10.324], [1.84, 4.357, 10.131], [3.674, 6.307, 16.881], [9.349, 5.873, 6.025], [5.789, 9.73, 9.771], [4.23, 1.686, 15.751], [3.323, 6.437, 10.296], [8.902, 1.745, 8.093], [5.262, 1.56, 10.514], [9.834, 4.478, 6.739], [4.421, 3.893, 9.981], [10.278, 7.115, 11.527], [0.146, 2.459, 9.794], [1.863, 9.152, 6.894], [10.144, 7.732, 7.675], [6.03, 9.548, 5.184], [9.42, 3.087, 5.934], [0.948, 4.583, 6.888], [9.185, 1.55, 6.493], [3.348, 5.159, 8.071], [6.944, 7.288, 9.871], [7.209, 9.273, 7.519], [2.166, 7.961, 5.78], [6.849, 0.274, 12.087], [9.926, 8.649, 9.007], [0.6, 7.901, 14.988], [1.078, 0.036, 7.255], [4.611, 9.432, 7.363], [5.838, 8.989, 8.317], [5.655, 7.423, 8.706], [5.442, 0.998, 19.327], [5.45, 7.869, 19.241], [1.765, 4.33, 22.894], [0.721, 0.812, 19.228], [0.338, 7.764, 19.211], [4.204, 0.821, 22.944], [1.263, 9.455, 18.617], [1.844, 2.823, 17.656], [1.8, 2.583, 20.937], [8.444, 2.758, 13.631], [1.764, 0.83, 22.89], [7.016, 7.824, 22.895], [1.466, 9.847, 16.568], [5.641, 4.324, 21.421], [0.393, 4.326, 21.418], [8.31, 6.073, 22.518], [0.594, 4.294, 19.378], [6.854, 2.286, 18.846], [8.078, 7.781, 14.998], [2.523, 4.628, 16.828], [9.326, 7.775, 12.645], [4.206, 4.323, 22.945], [5.641, 0.822, 21.422], [9.454, 0.826, 22.946], [7.174, 2.637, 16.873], [1.802, 9.574, 20.936], [10.101, 4.966, 13.877], [9.457, 4.325, 22.944], [10.188, 1.823, 16.652], [2.409, 4.534, 14.84], [9.773, 2.577, 21.128], [8.636, 1.463, 18.782], [6.266, 6.284, 17.066], [8.308, 9.572, 22.52], [9.778, 9.578, 21.131], [4.524, 2.572, 21.131], [8.498, 0.66, 16.677], [6.128, 4.286, 18.897], [7.051, 6.075, 20.935], [9.776, 6.075, 21.125], [3.475, 4.598, 18.737], [6.867, 1.473, 13.667], [8.19, 0.259, 14.738], [10.333, 2.562, 18.515], [8.306, 2.574, 22.521], [4.526, 9.572, 21.128], [7.052, 9.569, 20.937], [7.016, 4.327, 22.891], [1.766, 7.823, 22.888], [7.47, 8.245, 16.879], [1.802, 6.071, 20.932], [7.451, 4.669, 17.067], [4.39, 3.341, 15.974], [4.526, 6.072, 21.128], [0.39, 0.828, 21.421], [6.957, 10.212, 17.614], [0.674, 10.281, 14.042], [8.889, 4.187, 18.362], [4.863, 6.056, 18.536], [4.929, 9.777, 18.16], [9.458, 7.823, 22.941], [3.106, 9.099, 18.584], [0.393, 7.824, 21.416], [5.644, 7.822, 21.421], [3.057, 6.072, 22.517], [3.056, 2.574, 22.519], [4.206, 7.822, 22.945], [10.186, 5.923, 18.641], [3.058, 9.571, 22.518], [7.05, 2.573, 20.938], [7.013, 0.823, 22.891], [4.407, 4.317, 14.052], [1.362, 4.58, 13.168], [1.623, 1.32, 16.436], [4.81, 7.232, 15.546], [2.812, 1.596, 14.884], [9.848, 6.436, 15.413], [3.261, 5.105, 12.512], [6.909, 7.156, 13.262], [0.696, 5.618, 16.941], [5.495, 5.902, 14.253], [2.961, 2.845, 19.319], [5.567, 2.996, 13.261], [5.451, 8.653, 16.614], [8.758, 6.553, 17.325], [5.486, 8.471, 13.91], [1.74, 1.241, 13.339], [9.353, 9.214, 14.101], [9.226, 9.338, 16.96]]}, "structure_after_r2SCAN": {"cell_angstrom": [10.5, 10.5, 28.0], "elements": "O O O Si O Si Si Si O O O O O O Si O Si Si O O O O O O Si O Si O O Si Si Si O Si O O O Si Si O O O O O O O O Si O O O Si O Si O O O O O O Si O Si O Si O Si O Si O Si O O O O O O O Hf O O O O O O Hf Hf Hf O Hf O Hf O O Hf O O O O O O O O O O Hf O O Hf O O O O Hf O Hf Hf O O O O Hf O Hf O O Hf O O O Hf Hf O O Hf Hf Hf Hf O Hf Hf O O Hf Mg Mg Mg O Sc O Sc O O Mg O O O O Mg Mg O", "tags": "10100011111111100111100011000101010111110011101110101110000000100111000011211211212212221111122212121121122211221111222221211221111121222221222111111111111111111", "positions_angstrom": [[7.392, 5.712, 9.806], [4.009, 0.845, 5.65], [6.009, 1.121, 15.063], [4.506, 9.771, 5.765], [3.148, 3.468, 6.117], [2.521, 4.906, 6.714], [3.326, 4.998, 9.634], [9.312, 2.939, 9.137], [8.021, 5.163, 12.448], [6.637, 7.593, 11.353], [1.429, 6.618, 12.069], [3.473, 9.04, 14.526], [3.709, 7.929, 12.274], [8.415, 5.072, 15.064], [5.693, 0.186, 11.079], [4.399, 2.02, 8.01], [7.486, 9.611, 5.956], [4.279, 2.356, 9.586], [4.422, 10.367, 12.204], [1.605, 2.724, 12.209], [8.442, 3.412, 10.437], [7.993, 0.663, 5.815], [10.472, 0.589, 6.2], [8.596, 8.468, 5.542], [8.401, 4.997, 10.832], [8.392, 8.246, 9.486], [9.773, 7.464, 6.098], [3.448, 8.718, 5.054], [9.188, 4.302, 8.228], [4.44, 9.016, 13.187], [3.411, 1.947, 6.713], [1.889, 9.317, 14.907], [0.634, 7.739, 5.209], [1.577, 2.836, 10.592], [2.069, 1.305, 7.371], [2.8, 1.867, 10.104], [4.414, 1.198, 17.196], [8.921, 4.415, 13.666], [3.039, 6.593, 11.78], [9.842, 5.75, 10.796], [2.666, 6.396, 6.006], [0.243, 10.16, 8.595], [0.346, 8.152, 10.256], [1.917, 4.362, 10.15], [3.976, 6.515, 16.864], [9.349, 5.873, 6.025], [5.769, 9.75, 9.761], [4.73, 1.848, 15.715], [3.421, 6.48, 10.224], [8.902, 1.745, 8.093], [5.374, 1.628, 10.467], [9.834, 4.478, 6.739], [4.485, 3.922, 9.951], [10.47, 7.115, 11.464], [0.224, 2.476, 9.786], [1.863, 9.152, 6.894], [10.144, 7.732, 7.675], [6.03, 9.548, 5.184], [9.42, 3.087, 5.934], [0.948, 4.583, 6.888], [9.185, 1.55, 6.493], [3.348, 5.159, 8.071], [7.013, 7.292, 9.835], [7.209, 9.273, 7.519], [2.166, 7.961, 5.78], [7.007, 0.317, 11.969], [9.956, 8.66, 8.998], [0.909, 8.036, 14.796], [1.078, 0.036, 7.255], [4.611, 9.432, 7.363], [5.838, 8.989, 8.317], [5.655, 7.423, 8.706], [6.144, 1.12, 19.102], [6.213, 7.996, 18.97], [2.59, 4.46, 22.618], [1.419, 0.968, 18.982], [0.975, 7.871, 18.947], [5.029, 0.95, 22.668], [1.912, 9.574, 18.412], [2.262, 2.915, 17.312], [2.625, 2.713, 20.662], [8.749, 2.862, 13.503], [2.589, 0.959, 22.615], [7.842, 7.954, 22.619], [1.903, 9.991, 16.403], [6.467, 4.454, 21.145], [1.218, 4.456, 21.143], [9.135, 6.203, 22.243], [1.199, 4.482, 19.066], [7.527, 2.439, 18.64], [8.406, 7.803, 14.901], [2.84, 4.824, 16.763], [9.518, 7.779, 12.577], [5.032, 4.452, 22.669], [6.466, 0.952, 21.146], [10.279, 0.955, 22.671], [7.666, 2.792, 16.687], [2.627, 9.704, 20.661], [10.419, 5.047, 13.739], [10.282, 4.454, 22.668], [10.596, 1.962, 16.391], [2.769, 4.583, 14.798], [10.598, 2.707, 20.853], [9.24, 1.497, 18.523], [6.564, 6.33, 16.875], [9.133, 9.702, 22.244], [10.603, 9.708, 20.855], [5.35, 2.702, 20.855], [8.978, 0.729, 16.417], [6.694, 4.445, 18.805], [7.877, 6.205, 20.66], [10.601, 6.205, 20.85], [4.059, 4.524, 18.467], [7.202, 1.55, 13.533], [8.614, 0.35, 14.474], [10.887, 2.677, 18.274], [9.132, 2.704, 22.246], [5.351, 9.701, 20.853], [7.878, 9.699, 20.662], [7.841, 4.456, 22.616], [2.591, 7.953, 22.612], [7.864, 8.329, 16.783], [2.628, 6.201, 20.656], [7.866, 4.821, 16.968], [4.881, 3.5, 15.841], [5.352, 6.202, 20.853], [1.216, 0.958, 21.145], [7.508, 10.269, 17.45], [1.281, 10.413, 13.873], [9.37, 4.236, 18.232], [5.264, 6.143, 18.406], [5.532, 9.873, 18.073], [10.283, 7.952, 22.665], [3.721, 9.094, 18.314], [1.218, 7.954, 21.14], [6.47, 7.952, 21.146], [3.882, 6.202, 22.241], [3.881, 2.704, 22.244], [5.031, 7.952, 22.669], [10.587, 6.057, 18.525], [3.883, 9.701, 22.243], [7.875, 2.703, 20.663], [7.838, 0.953, 22.616], [4.75, 4.404, 13.958], [1.684, 4.528, 13.159], [1.933, 1.48, 15.979], [5.092, 7.399, 15.471], [3.418, 1.647, 14.708], [10.18, 6.538, 15.268], [3.498, 5.204, 12.462], [7.228, 7.224, 13.195], [1.01, 5.799, 16.746], [5.767, 6.032, 14.158], [3.684, 2.606, 18.741], [5.854, 3.037, 13.145], [5.902, 8.816, 16.437], [9.098, 6.643, 17.261], [5.85, 8.604, 13.758], [2.586, 1.15, 13.004], [9.736, 9.251, 14.041], [9.668, 9.399, 16.54]]}, "run_times": ["melt and quench of 2 cells with the learned potential PET-MAD, 64 runs (161 atoms): 1,972 to 5,791 s each on 4 vCPUs (AMD EPYC, Intel Xeon).", "r²SCAN relaxation, 128 runs (161 atoms): 85 to 767 s each on 16 vCPUs (AMD EPYC, Intel Xeon).", "HSE06 single point, 4 runs (161 atoms): 411 to 1,130 s each on 16 vCPUs (AMD EPYC, Intel Xeon)."]}